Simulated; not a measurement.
{"formula": "DyMn2O5", "space_group": "Pbam", "property": "effective masses", "method": {"name": "r²SCAN+U without spin–orbit coupling or phonons, as the bare bands' conductivity masses, averaged over each edge's carriers at 300 K", "program": "Our DFT code and BoltzTraP2 26.3.1"}, "notes": ["A carrier's mass is the harmonic mean over directions.", "The distance to the next band is the least at one k-point, among the states within 0.1 eV of the edge.", "Real 4f levels, which are left out, can lie within the gap, and then take the place of a band edge.", "The moments are held in their order, which a real crystal may have lost at 300 K. Another order, even of nearly the same energy, can halve or double a heavy mass.", "Values are capped at 50 mₑ. A heavier mass is only rough, and the interpolation's noise can make it far too light.", "These masses can depend strongly on the U, and with the same U two codes differed by a quarter in one of our tests. Real carriers in such a crystal may hop as small polarons, which are left out.", "The remaining notes are on the crystal's structure and ground state.", "Dy is calculated as trivalent, with its 4f electrons held in the core, so their moment and levels are left out. Its PAW file is pslibrary's, regenerated with an added f projector that was set by agreement with VASP.", "In our tests on oxides, the gap in r²SCAN with a U missed measured ones by 0.5 eV on average, and was about as often too wide as too narrow.", "r²SCAN+U can choose the wrong magnetic order, or give one to a crystal that really has none."], "caution": "Some of these results are doubtful; see the notes after them.", "structure": {"cell": {"a": 7.243, "b": 8.485, "c": 5.684}, "sites": [["Dy", "4g", 0.1369, 0.3287, 0], ["Mn", "4e", 0, 0, 0.2546], ["Mn", "4h", 0.0869, 0.6509, 0.5], ["O", "4f", 0, 0.5, 0.271], ["O", "4g", 0.163, 0.056, 0], ["O", "4h", 0.1513, 0.0676, 0.5], ["O", "8i", 0.1055, 0.7939, 0.2423]], "relaxed_in": "r²SCAN+U (U = 1.7 eV on Mn)", "starting_structure": "a calculated one from the Materials Project"}, "values": {"electron_mass_mₑ": 4.6, "electron_masses_by_direction_mₑ": {"along c": 1.8, "along b": 21, "along a": 27}, "electron_density_of_states_mass_mₑ": 4.7, "effective_density_of_conduction_states_at_300_K_per_cm3": 2.6e+20, "distance_to_the_next_conduction_band_of_its_spin_eV": 0.0, "hole_mass_mₑ": 6.4, "hole_masses_by_direction_mₑ": {"along c": 4.3, "along a": 4.3, "along b": "over 50"}, "hole_density_of_states_mass_mₑ": 6.8, "effective_density_of_valence_states_at_300_K_per_cm3": 4.4e+20, "distance_to_the_next_valence_band_of_its_spin_eV": 0.0}, "ground_state": {"method": "r²SCAN+U", "program": "our DFT code", "energy_above_hull_meV_per_atom": 0, "magnetic_order_without_4f_moments": "antiferromagnetic"}, "notes_on_the_results": {"notes": ["Holes: 4.26 mₑ along c, 4.27 along a and 470 along b, with a harmonic mean of 6.37. Their density-of-states mass, with all bands and valleys, is 6.78 mₑ. At the edge's own wavevector, the next band of its spin lies 0.12 eV lower. Among the states within 0.1 eV of the edge, that vertical distance falls to zero.", "The gap of these bands, 1.76 eV, is well under HSE06's, 3.08, but HSE06 can overstate the gaps of such compounds, so either may be the nearer.", "The magnetic cell is twice as large as the crystal's primitive cell. That folds the bands, so the next band can be the same one, brought from another wavevector.", "A check of the slopes at some points suggests that the interpolation makes the holes about 7% too light."], "on_the_method": {"known_error": "We have no test on magnets or on bands as narrow as its electrons' and holes', whose masses depend strongly on the functional and the U, and whose real carriers often hop as small polarons."}}, "run_times": {"this_property": ["Our DFT code, r²SCAN+U single point with band energies, 8 runs (64 atoms, 64 k-points, spin-polarised): from 74 s (bands at 1 k-point) to 7.7 min (bands at 160 k-points) on 16 vCPUs (AMD EPYC), summing to 45 min.", "BoltzTraP2, band interpolation and Boltzmann transport (64 atoms, 20 bands, 234 irreducible k-points): 6 s on 4 vCPUs (Intel Xeon).", "Together these used 12 vCPU-hours."]}}